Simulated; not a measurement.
{"formula": "Ir", "space_group": "Fm-3m", "property": "the elastic constants, and the bulk, shear and Young's moduli", "method": {"name": "small strains, starting from the crystal as relaxed in BLYP", "program": "our DFT code", "run_in": "BLYP", "as_run": ["Our DFT code strained the relaxed crystal, in BLYP."], "in_general": "The cell is strained slightly along each independent direction, its atoms are relaxed, and the elastic constants are read from the stresses, in the ground state's own method and magnetic order. The moduli are Hill's means for a dense polycrystal at 0 K. They say how a perfect crystal gives at first, and nothing of when it yields or breaks. Our DFT code, VASP or ABINIT gives the forces and stresses, and our own scripts fit the constants to them. Outside our DFT code they also relax the atoms, and they correct VASP's stress for its cutoff."}, "notes": ["Our DFT code strained the relaxed crystal, in BLYP."], "structure": {"cell": {"a": 3.936}, "sites": [["Ir", "4a", 0, 0, 0]], "relaxed_in": "BLYP", "starting_structure": "a measured one from the Crystallography Open Database"}, "values": {"bulk_modulus_in_GPa": 295, "shear_modulus_in_GPa": 179, "Young's_modulus_in_GPa": 447}, "notes_on_the_results": {"notes": ["Elastic constants in GPa (atoms relaxed under strains of about 2%): C₁₁ = 493, C₁₂ = 196, C₄₄ = 204.", "A polycrystal, by Hill's mean: bulk modulus 295 GPa, shear modulus 179 GPa, Young's modulus 447 GPa, Poisson's ratio 0.25."]}, "run_times": {"this_calculation": ["Our DFT code, BLYP relaxation in a fixed cell for the elastic constants, 2 runs (1 atom, 29×29×29 k-mesh, 1 step): 12 to 15 s each on 4 vCPUs (Intel Xeon)."]}}